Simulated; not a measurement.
{"material": "amorphous SiO₂/largely crystalline HfO₂ with an oxide layer of 50% Ge and 50% Sr", "family": "dipole layers between amorphous silica and largely crystalline hafnia", "design": {"dopant": "Ge", "codopant": "Sr", "share": 50}, "added_cations_1e14_per_cm2": {"Ge": 3.63, "Sr": 3.63}, "method": "Learned potentials made this structure. NEP89 quenched the two films, and PET-MAD relaxed them, and then, with every mass set to 25 u, melted the middle of the stack at 5000 K, held it at 3200 K for 4.5 ps, cooled it to 1400 K in 9 ps and then to 100 K, and relaxed it. r²SCAN at 500 eV (PAW, Γ point, dipole correction) then relaxed it for up to 12 steps, towards 0.12 eV/Å. Atoms tagged 0 stayed where the potentials put them, and those tagged 2 moved as one body. The undoped stacks' and crystalline oxides' values were calculated beforehand in the DFT code, with the same PAW files. A threshold shift is the vacuum step of a blank, which is the same stack with a layer of HfO₂, less this stack's.", "check_against_measurements": "This method missed its check: for six elements, differences between mean shifts were 0.32 V off, where 0.25 was allowed and predicting no change gives 0.44. That supports a large change's direction, and not its size. The other quantities are unchecked. No measured shift was compared for Ge. Measured with Sr alone, in other stacks: the most negative of five caps of unknown dose (Kirsch et al., Applied Physics Letters, 2008), whose shifts were 0.25 to 0.6 V in size (Sivasubramani et al., VLSI Symposium 2007).", "limits": "There is no silicon channel, gate metal or fixed charge, and the layer was put at the interface by hand. The potentials have no explicit long-range electrostatics. PET-MAD's energies favour large dipoles more than r²SCAN's do, so it probably exaggerates differences between layers. The slab's free faces can set its gap. The melt's height is fixed by an assumed volume for each oxide, which the added thickness mostly repeats.", "note": "This is one small glass. Its step scatters from glass to glass by 0.6 to 1.2 V, depending on the layer, so only the mean of many is a prediction. A state's shares are as the DFT code divides it among the atoms, and another division would give other shares.", "zero_of_the_shifts": "The blank only adds HfO₂ to HfO₂, which should shift nothing, yet its vacuum step lies 0.26 ± 0.05 V from that of the stack with no layer, for an unknown cause. So the zero of these shifts is unsure by about that much, and those from the blank were mostly more negative than the measured ones.", "threshold_shift_of_all_cells_V": {"mean": -0.64, "standard_error": 0.074, "cells": 128, "mean_from_the_stack_with_no_layer": -0.375}, "r2SCAN": {"vacuum_step_hafnia_less_silica_eV": -1.091, "slab_gap_eV": 3.861, "highest_filled_state_shares": {"Si": 0.0, "O": 0.95, "Hf": 0.03, "Sr": 0.0, "Ge": 0.01}, "lowest_empty_state_shares": {"Si": 0.08, "O": 0.63, "Hf": 0.04, "Sr": 0.08, "Ge": 0.18}, "threshold_shift_V": -0.383, "largest_force_left_eV_per_angstrom": 0.09, "dopants": {"Ge": {"effective_coordination_number": 3.95, "oxygen_bond_angstrom": 1.759, "share_of_its_oxygens_on_Si": 0.4, "share_of_its_oxygens_on_Hf": 0.4}, "Sr": {"effective_coordination_number": 5.02, "oxygen_bond_angstrom": 2.489, "share_of_its_oxygens_on_Si": 0.35, "share_of_its_oxygens_on_Hf": 0.53}}, "Si_O_Si_bridges": 44, "oxygens_on_one_Si": 8, "O_O_bonds": 0}, "structure_from_the_learned_potentials": {"cell_angstrom": [10.5, 10.5, 29.0], "elements": "Si Si O O O O O Si O O Si O O O Si O O O Si O O Si Si O O O O Si O O O O Si O Si O Si O Si O O O O O Si O Si Si Si O O Si Si O O O O O O Si O O O O O Si O Si Si O Si O O O O Hf O Hf Hf Hf O O O O O O Hf Hf Hf O O O Hf Hf Hf O O O O O Hf O O O O Hf Hf O O Hf O Hf O O O Hf Hf O O O Hf Hf O O Hf O Hf Hf O Hf O Hf O O O O O O O O O O O O O Sr Sr Ge Ge Ge O O O O O O Sr O O O Ge Sr O O", "tags": "00011101010000001100100100011011000111101101111110000000010110110001011022212212211211211212211211212222111122221212121212111122212211111111222211111111111111111111", "positions_angstrom": [[7.484, 8.54, 6.19], [7.099, 0.85, 6.178], [1.597, 6.34, 5.847], [5.102, 0.195, 11.946], [5.553, 4.432, 12.192], [8.387, 9.779, 11.799], [4.735, 9.194, 8.856], [1.319, 7.95, 10.88], [6.748, 2.186, 5.312], [0.058, 0.54, 11.027], [2.865, 2.581, 6.315], [6.34, 3.605, 7.422], [8.898, 7.745, 6.236], [1.711, 3.65, 5.878], [1.023, 4.974, 6.489], [5.766, 0.5, 7.078], [3.367, 3.44, 13.123], [8.131, 4.425, 11.9], [5.43, 6.338, 5.953], [4.28, 2.982, 5.675], [6.646, 2.314, 11.194], [6.027, 9.98, 8.328], [9.657, 0.68, 8.008], [9.888, 5.162, 10.073], [5.428, 6.012, 7.568], [2.886, 7.628, 7.804], [1.308, 4.886, 8.091], [3.933, 4.426, 11.961], [1.559, 6.48, 10.241], [9.919, 5.189, 6.297], [6.572, 0.227, 9.654], [10.298, 3.06, 11.42], [6.574, 5.019, 8.205], [10.076, 2.051, 8.803], [5.82, 3.424, 5.881], [1.863, 2.132, 10.154], [5.697, 1.065, 10.714], [5.702, 10.198, 14.424], [9.712, 4.549, 11.558], [6.456, 7.503, 5.524], [4.433, 1.624, 9.89], [10.433, 5.465, 12.732], [7.07, 8.876, 7.738], [1.212, 7.842, 12.525], [6.744, 3.941, 11.215], [6.551, 4.67, 9.777], [0.594, 6.698, 13.551], [4.508, 10.207, 13.388], [9.487, 9.831, 10.682], [3.097, 2.569, 7.914], [2.08, 8.963, 5.718], [1.762, 10.338, 6.548], [2.645, 7.499, 6.2], [8.332, 1.097, 7.198], [2.472, 10.2, 7.992], [7.482, 9.965, 5.378], [10.321, 6.966, 8.248], [2.529, 8.824, 10.24], [4.007, 6.961, 5.51], [0.549, 5.848, 9.169], [3.201, 0.692, 13.776], [2.395, 1.121, 5.794], [9.206, 10.085, 9.087], [3.582, 3.994, 10.422], [0.201, 0.15, 6.878], [9.241, 6.435, 7.127], [7.943, 5.784, 7.818], [0.286, 1.963, 10.317], [3.154, 8.936, 8.726], [10.352, 8.454, 10.55], [3.239, 2.631, 9.532], [5.884, 4.93, 5.226], [5.676, 4.182, 21.758], [5.678, 7.682, 21.751], [8.204, 0.689, 21.952], [0.24, 7.666, 19.638], [8.201, 7.687, 21.949], [4.42, 0.682, 23.335], [5.658, 0.74, 19.656], [9.669, 4.185, 23.347], [2.95, 7.679, 21.942], [9.466, 7.585, 17.713], [6.907, 7.722, 18.202], [0.429, 0.695, 21.754], [1.618, 4.419, 18.182], [6.897, 0.662, 18.052], [4.421, 4.18, 23.341], [8.347, 2.373, 18.121], [8.176, 9.476, 18.335], [5.709, 2.434, 23.715], [9.593, 2.377, 19.76], [0.425, 4.182, 21.764], [9.67, 7.685, 23.336], [8.096, 5.819, 18.344], [0.192, 4.164, 19.629], [3.27, 2.428, 23.77], [9.587, 9.328, 19.755], [1.594, 2.521, 20.018], [0.461, 9.437, 23.698], [1.575, 9.366, 20.105], [1.838, 9.433, 22.231], [0.427, 7.681, 21.753], [2.954, 0.685, 21.945], [3.271, 9.43, 23.756], [2.107, 0.631, 18.364], [0.403, 0.712, 19.561], [5.458, 4.098, 19.547], [6.796, 4.095, 17.988], [8.52, 5.94, 23.769], [9.673, 0.686, 23.339], [5.68, 0.692, 21.756], [1.834, 2.432, 22.244], [4.766, 6.419, 14.851], [5.709, 9.433, 23.703], [4.372, 2.237, 19.178], [7.086, 5.935, 22.24], [2.643, 2.652, 17.917], [8.201, 4.186, 21.961], [1.579, 5.959, 20.177], [3.271, 5.935, 23.767], [2.866, 9.25, 18.274], [7.088, 9.437, 22.239], [9.467, 0.572, 18.03], [4.206, 7.485, 18.078], [5.522, 7.655, 19.647], [6.829, 2.469, 20.08], [4.418, 7.68, 23.33], [1.833, 5.93, 22.243], [8.522, 9.436, 23.767], [2.917, 5.953, 18.622], [0.46, 5.937, 23.715], [7.085, 2.436, 22.246], [4.122, 4.416, 17.914], [4.343, 5.868, 20.034], [6.918, 9.461, 20.09], [0.832, 2.304, 17.078], [9.549, 6.003, 19.803], [1.638, 7.588, 18.149], [6.832, 5.846, 20.005], [1.008, 2.574, 14.385], [8.522, 2.435, 23.774], [5.709, 5.934, 23.707], [0.461, 2.432, 23.718], [2.95, 4.181, 21.958], [3.275, 9.472, 16.41], [8.076, 0.083, 13.986], [1.626, 9.42, 14.753], [3.59, 6.897, 13.713], [10.411, 1.868, 15.689], [8.888, 7.484, 15.995], [7.878, 6.079, 16.19], [8.732, 2.366, 16.049], [3.488, 2.672, 15.911], [10.269, 0.268, 15.053], [10.057, 7.43, 14.613], [3.484, 5.974, 12.223], [5.485, 8.432, 16.094], [3.765, 8.676, 13.379], [9.313, 4.211, 18.091], [1.969, 6.544, 14.452], [2.735, 2.344, 14.359], [5.552, 4.36, 15.854], [8.035, 9.009, 16.032], [4.472, 9.572, 19.478]]}, "structure_after_r2SCAN": {"cell_angstrom": [10.5, 10.5, 29.0], "elements": "Si Si O O O O O Si O O Si O O O Si O O O Si O O Si Si O O O O Si O O O O Si O Si O Si O Si O O O O O Si O Si Si Si O O Si Si O O O O O O Si O O O O O Si O Si Si O Si O O O O Hf O Hf Hf Hf O O O O O O Hf Hf Hf O O O Hf Hf Hf O O O O O Hf O O O O Hf Hf O O Hf O Hf O O O Hf Hf O O O Hf Hf O O Hf O Hf Hf O Hf O Hf O O O O O O O O O O O O O Sr Sr Ge Ge Ge O O O O O O Sr O O O Ge Sr O O", "tags": "00011101010000001100100100011011000111101101111110000000010110110001011022212212211211211212211211212222111122221212121212111122212211111111222211111111111111111111", "positions_angstrom": [[7.484, 8.54, 6.19], [7.099, 0.85, 6.178], [1.597, 6.34, 5.847], [5.242, 0.2, 11.832], [5.623, 4.362, 12.161], [8.425, 9.86, 11.73], [4.735, 9.194, 8.856], [1.367, 7.926, 10.83], [6.748, 2.186, 5.312], [0.203, 0.474, 10.931], [2.865, 2.581, 6.315], [6.34, 3.605, 7.422], [8.898, 7.745, 6.236], [1.711, 3.65, 5.878], [1.023, 4.974, 6.489], [5.766, 0.5, 7.078], [3.319, 3.525, 12.833], [8.207, 4.47, 11.914], [5.43, 6.338, 5.953], [4.28, 2.982, 5.675], [6.806, 2.328, 11.128], [6.027, 9.98, 8.328], [9.657, 0.68, 8.008], [9.934, 5.109, 10.055], [5.428, 6.012, 7.568], [2.886, 7.628, 7.804], [1.308, 4.886, 8.091], [4.033, 4.499, 11.768], [1.6, 6.469, 10.181], [9.919, 5.189, 6.297], [6.64, 0.265, 9.582], [10.249, 2.964, 11.404], [6.574, 5.019, 8.205], [10.076, 2.051, 8.803], [5.82, 3.424, 5.881], [1.91, 2.244, 10.173], [5.805, 1.119, 10.65], [5.786, 10.396, 14.32], [9.79, 4.494, 11.538], [6.456, 7.503, 5.524], [4.509, 1.702, 9.89], [10.647, 5.351, 12.649], [7.07, 8.876, 7.738], [1.427, 7.761, 12.447], [6.849, 3.955, 11.192], [6.604, 4.694, 9.776], [0.872, 6.562, 13.432], [4.616, 10.264, 13.265], [9.554, 9.816, 10.649], [3.097, 2.569, 7.914], [2.08, 8.963, 5.718], [1.762, 10.338, 6.548], [2.645, 7.499, 6.2], [8.332, 1.097, 7.198], [2.472, 10.2, 7.992], [7.482, 9.965, 5.378], [10.321, 6.966, 8.248], [2.54, 8.844, 10.225], [4.007, 6.961, 5.51], [0.554, 5.841, 9.153], [3.243, 0.702, 13.495], [2.395, 1.121, 5.794], [9.265, 10.037, 9.054], [3.696, 4.101, 10.226], [0.201, 0.15, 6.878], [9.241, 6.435, 7.127], [7.943, 5.784, 7.818], [0.342, 1.94, 10.289], [3.154, 8.936, 8.726], [10.368, 8.399, 10.606], [3.294, 2.676, 9.504], [5.884, 4.93, 5.226], [6.022, 4.059, 21.287], [6.024, 7.559, 21.28], [8.55, 0.565, 21.481], [0.544, 7.551, 19.185], [8.547, 7.564, 21.478], [4.766, 0.559, 22.864], [5.934, 0.611, 19.201], [10.015, 4.061, 22.876], [3.296, 7.556, 21.471], [9.712, 7.493, 17.329], [7.18, 7.597, 17.762], [0.775, 0.572, 21.283], [1.899, 4.323, 17.694], [7.136, 0.511, 17.593], [4.767, 4.057, 22.87], [8.575, 2.269, 17.807], [8.459, 9.366, 17.935], [6.056, 2.311, 23.244], [9.918, 2.266, 19.36], [0.771, 4.059, 21.293], [10.016, 7.562, 22.865], [8.394, 5.692, 17.931], [0.506, 4.055, 19.169], [3.616, 2.305, 23.299], [9.921, 9.228, 19.313], [1.927, 2.43, 19.553], [0.807, 9.314, 23.227], [1.898, 9.23, 19.642], [2.184, 9.31, 21.76], [0.774, 7.558, 21.282], [3.3, 0.562, 21.474], [3.617, 9.307, 23.285], [2.458, 0.511, 17.952], [0.709, 0.613, 19.081], [5.745, 3.988, 19.102], [7.072, 4.004, 17.556], [8.866, 5.817, 23.298], [10.019, 0.563, 22.868], [6.026, 0.569, 21.285], [2.18, 2.309, 21.773], [5.066, 6.402, 14.552], [6.055, 9.31, 23.232], [4.68, 2.134, 18.77], [7.432, 5.812, 21.769], [2.935, 2.545, 17.527], [8.547, 4.062, 21.49], [1.901, 5.841, 19.705], [3.617, 5.812, 23.296], [3.158, 9.111, 17.86], [7.434, 9.314, 21.768], [9.695, 0.477, 17.625], [4.488, 7.378, 17.638], [5.816, 7.524, 19.2], [7.174, 2.336, 19.586], [4.764, 7.556, 22.859], [2.179, 5.806, 21.772], [8.868, 9.312, 23.296], [3.21, 5.837, 18.146], [0.806, 5.814, 23.244], [7.432, 2.313, 21.775], [4.417, 4.289, 17.484], [4.644, 5.752, 19.572], [7.236, 9.345, 19.643], [1.039, 2.125, 16.821], [9.863, 5.884, 19.364], [1.908, 7.465, 17.67], [7.141, 5.728, 19.566], [1.106, 2.688, 14.153], [8.868, 2.312, 23.303], [6.055, 5.81, 23.236], [0.808, 2.309, 23.246], [3.296, 4.058, 21.487], [3.518, 9.375, 15.999], [8.173, 0.27, 13.881], [1.742, 9.364, 14.495], [3.835, 6.918, 13.498], [10.586, 1.846, 15.402], [9.085, 7.398, 15.645], [8.136, 5.956, 15.783], [8.89, 2.301, 15.691], [3.683, 2.624, 15.536], [10.468, 0.282, 14.686], [10.363, 7.349, 14.435], [3.713, 6.079, 11.964], [5.75, 8.425, 15.736], [3.986, 8.694, 13.216], [9.585, 4.078, 17.682], [2.272, 6.39, 14.266], [2.812, 2.363, 14.049], [5.849, 4.295, 15.419], [8.269, 8.937, 15.655], [4.788, 9.441, 19.034]]}, "run_times": ["melt and quench of 2 cells with the learned potential PET-MAD, 64 runs (164 atoms): 3,518 to 6,139 s each on 4 vCPUs (AMD EPYC).", "r²SCAN relaxation, 128 runs (164 atoms): 112 to 991 s each on 16 vCPUs (AMD EPYC, Intel Xeon).", "HSE06 single point, 4 runs (164 atoms): 433 to 729 s each on 16 vCPUs (AMD EPYC, Intel Xeon)."]}